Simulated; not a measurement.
{"formula": "CaRh3Ga2", "space_group": "P6/mmm", "property": "optical response and colour of a metal", "method": {"name": "r²SCAN", "program": "dft", "known_error": "In our tests on 21 metals, its reflectance near 633 nm missed the measured one by 4 percentage points in the median, but by 19 to 28 in copper, TiN and AuAl₂, and in an earlier test by 38 in VN."}, "notes": ["The spectrum is that of independent particles, without local fields or spin–orbit coupling. The free electrons' damping isn't calculated, but taken as 0.1 eV. The transitions between bands are smeared by 0.1 eV, and their lifetimes, which would smooth peaks and dips, are left out.", "A reflectance is a flat surface's at normal incidence, and the colour is that of its mirror reflection in daylight. They and ε are means over polarisations. The film is free-standing and has that mean ε, and the sunlight is AM1.5G. The sphere is far smaller than the wavelength, and a value for a range is a mean over photon energy.", "The lowest plasmon is taken as the first energy at which ε₁ rises through zero with an ε₂ under 2, or under 5 if that zero is sharp. The strongest peak of energy loss can lie far higher. Over 8 eV ε₁ often grazes zero, so the plasmon can be many eV wide, and another zero could have counted. Its energy hasn't been tested against measurement."], "values": {"unscreened_plasma_energy_of_free_electrons_eV": 5.32, "least_unscreened_plasma_energy_over_polarisations_eV": 3.49, "polarisation_of_plasmon_and_onset": "along c", "lowest_plasmon_eV": 12.02, "interband_onset_eV": null, "reflectance_percent": {"450 nm": 54, "550 nm": 63, "633 nm": 60, "650 nm": 61}, "permittivity_at_633_nm": {"ε1": -7.7, "ε2": 13}, "interband_ε2": {"0.5 eV": 27, "0.75 eV": 47, "1 eV": 54, "1.25 eV": 34, "1.5 eV": 18, "2 eV": 13, "3 eV": 7.0, "5 eV": 5.8}, "plasmonic_quality_−ε1/ε2_at_633_nm": 0.59, "colour_CIELAB": {"L*": 83, "a*": -5, "b*": 6, "C*": 8}, "sunlight_absorbed_by_an_opaque_piece_percent": 34, "daylight_through_a_10_nm_film_percent": 31, "width_of_hyperbolic_range_eV": 0.0, "absorption_of_a_small_sphere_in_water_um2_per_um3": {"400 to 700 nm": 23, "700 to 1350 nm": 4.9}, "mean_interband_ε2_from_800_to_2500_nm": 38}, "structure": {"cell": {"a": 5.587, "c": 3.791}, "sites": [["Ca", "1a", 0, 0, 0], ["Rh", "3g", 0.5, 0, 0.5], ["Ga", "2c", "1/3", "2/3", 0]], "relaxed_in": "r²SCAN", "starting_structure": "a calculated one from the Open Quantum Materials Database"}, "ground_state": {"method": "r²SCAN", "program": "dft", "energy_above_hull_meV_per_atom": 3, "magnetic_order": "none"}, "notes_on_the_results": {"notes": ["The free electrons' plasma energy is 5.32 eV (3.5 across c and 7.8 along c). The plasmon is given for light polarised along c, where the crystal conducts best. That polarisation's ε₁ first rises through zero at 4.70 eV, but with an ε₂ of 5.2 that is too damped to count as a plasmon. The lowest zero that is sharp, or has little loss, is the plasmon at 12.02 eV.", "Up to 8 eV, the mean ε₂ of the transitions between bands has a local peak of 61 at 0.9 eV. For light polarised along c, the ε₂ of the transitions between bands is already over 1 at 0.3 eV, the lowest energy that is looked at, so no onset is given. A clear window, in which it stays under 1 just above the plasmon, is looked for only where the plasmon lies under 5 eV.", "At 633 nm, by axis, ε is −0.54 + 14i across c and −22 + 11i along c. Depending on the polarisation, it reflects 49% across c and 84% along c, a contrast of 35 points.", "Between 0.5 and 5 eV, a small sphere of it in water absorbs with its most prominent peak at 3.40 eV, where its cross-section for each volume is 58 μm² per μm³ and ε is −2.8 + 5.2i for the polarisation that absorbs most. The sphere's plasmon needs ε₁ near −3.5 and a small ε₂.", "From 4.81 eV to 7.55 eV, ε₁ is negative for one polarisation and positive for another, and that is the widest of several such stretches. But to count as hyperbolic it has to be larger in size than ε₂ in both, and no such range is 0.05 eV wide. Within that stretch it comes nearest at 6.45 eV, where ε is 1.6 + 4.4i across c and −1.5 + 4.2i along c."]}, "run_times": {"this_property": ["r²SCAN single point with independent-particle optics (6 atoms, 768 k-points, 96 bands, k·p interpolation between the k-points): 71 s on 4 vCPUs (AMD EPYC)."]}}